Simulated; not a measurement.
{"formula": "HfTi2Si", "space_group": "Cmcm", "property": "magnetic ground state among collinear orders", "method": {"name": "r²SCAN", "program": "dft", "known_error": "On metals with no moment on V to Ni or in an f shell in our tests, it told rightly whether a magnet has a net moment or is an antiferromagnet in 4 of 7, gave moments to 7 of 18 that have no magnetic order, and made weak magnets' moments several times too large. Its competing phases and elements may have used any of our builds. Put on one zero, their energies agreed within 0.13 meV per atom in nine of ten, but about one magnetic run in fifty ended in another state."}, "notes": ["The values leave out spin–orbit coupling."], "values": {"magnetic_order": "none", "kind_of_order_is_decided_in_this_method": true, "net_moment_μB_per_formula_unit": 0.0}, "structure": {"cell": {"a": 3.451, "b": 10.126, "c": 7.963}, "sites": [["Hf", "4c", 0, 0.0559, 0.25], ["Ti", "8f", 0, 0.3609, 0.0415], ["Si", "4c", 0, 0.7667, 0.25]], "relaxed_in": "r²SCAN", "starting_structure": "a calculated one from the Alexandria database"}, "ground_state": {"method": "r²SCAN", "program": "dft", "energy_above_hull_meV_per_atom": 63}, "notes_on_the_results": {"notes": ["No lower state came from starting with parallel or opposed spins."]}}